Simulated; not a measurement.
{"formula": "V2O3", "space_group": "C2/c", "property": "a structure, formation energy and energy above competing phases from up to four learned potentials", "method": {"name": "a look by learned potentials, starting from the crystal as relaxed in r²SCAN+U (U = 1 eV on V)", "program": "UPET 0.3.1; MACE 0.3.16; ASE 3.30", "run_in": "the learned potential PET-OMATPES", "as_run": ["Learned potentials relaxed the crystal again, with its symmetry kept, so the structure and all values here come from their relaxations and not from DFT's. They give no moments and no gap. This is PET-OMATPES's structure."], "in_general": "Up to four learned potentials, and not DFT, relax the crystal, its elements and its likeliest competing phases: PET-MAD 1.6 and PET-OMATPES, which learned r²SCAN, and PET-OMat and MACE-MPA-0, which learned PBE. The first that suits it gives the values. None has dispersion or tells magnetic orders apart. For nine in ten dense, nonmagnetic crystals, volume was within 1% of r²SCAN's, and energy above competing phases within 25 meV per atom. ASE relaxes each structure, and our own scripts compare their energies. A gas is taken as a solid, with a fixed correction to r²SCAN's gas in the potentials that learned that functional."}, "notes": ["potential | learned from | space group | volume (Å³ per atom) | formation energy (eV per atom) | height above the lowest mixture (meV per atom) | height above the formula's lowest other listed structure (meV per atom)", "PET-OMATPES learned plain r²SCAN, with no Hubbard U and no fitted references, so its energies aren't on the scale of a ground state in r²SCAN+U.", "Fixed settings of the potentials' relaxations of a crystal and its competing phases, unless a run says otherwise: BFGS moves the atoms and the cell together, in steps of up to 0.15 Å, until the forces are under 0.003 eV/Å or ten energies in a row lie within 0.04 meV per atom. It stops after 300 steps, or fewer in a cell of over 20 atoms, and has then settled only if its energy moved by under 2 meV per atom in the last fifth of those steps."], "caution": "Some of these results are doubtful; see the notes after them.", "structure": {"cell": {"a": 8.631, "b": 5.074, "c": 5.545, "beta": 123.34}, "sites": [["V", "8f", 0.0955, 0.2469, 0.0482], ["O", "4e", 0, 0.0696, 0.25], ["O", "8f", 0.1527, 0.4, 0.7579]], "relaxed_in": "r²SCAN+U (U = 1 eV on V)", "starting_structure": "a measured one from the Crystallography Open Database"}, "values": {"volume_in_a_learned_potential_at_its_own_relaxed_structure_in_Å³_per_atom": 10.01, "formation_energy_in_a_learned_potential_at_its_own_relaxed_structures_in_eV_per_atom": -2.605, "energy_above_competing_phases_in_a_learned_potential_at_its_own_relaxed_structures_in_meV_per_atom": -49}, "notes_on_the_results": {"notes": ["Learned potentials relaxed the crystal again, with its symmetry kept, so the structure and all values here come from their relaxations and not from DFT's. They give no moments and no gap. This is PET-OMATPES's structure.", "Relaxed V₂O₃: space group R-3c, 10 atoms in the primitive cell, 10.01 Å³ per atom, 4.97 g/cm³", "{\"group\": \"R-3c\", \"cell\": {\"a\": 4.932, \"c\": 14.253}, \"sites\": [[\"V\", \"12c\", 0, 0, 0.1547], [\"O\", \"18e\", 0.3139, 0, 0.25]]}", "The crystal began in space group C2/c with 10 atoms in the primitive cell, and ended within 0.03 Å of this higher symmetry.", "Neighbours: V has 6 O (3 at 1.98 and 3 at 2.06 Å) [VO₆ octahedron, angles 81 to 96°]. O has 4 V (2 at 1.98 and 2 at 2.06 Å). The shortest V–V distance is 2.72 Å.", "PET-OMATPES | r²SCAN | R-3c | 10.01 | −2.605 | −49 | −2", "PET-OMat | PBE | R-3c | 10.72 | not given | not given | 15", "MACE-MPA-0 | PBE | R-3c | 10.65 | not given | not given | −5", "Each potential's energies are on its own scale. It relaxed the elements too, and the listed phases that were likeliest to compete: 9 compounds of other formulas and one other structure of this formula. In PET-OMATPES the energy above these competing phases is −49 meV per atom, which is the height above the mixture. The crystal lies within 5 meV per atom of the lowest other listed structure in that potential, which counts as a tie.", "PET-MAD is left out, since it learned from calculations without spin. PET-OMat and MACE-MPA-0 learned the oxides and fluorides of V with a Hubbard U and the metal without, so those energies can't be compared. Given the above, the following numbers count as no result, and can be far off. PET-MAD gave a volume of 9.34 Å³ per atom, a formation energy of −2.490 eV per atom, a height of −59 meV per atom above the lowest mixture and a height of −174 meV per atom above the formula's lowest other listed structure. PET-OMat gave a formation energy of −1.413 eV per atom and a height of −30 meV per atom above the lowest mixture. MACE-MPA-0 gave a formation energy of −1.333 eV per atom and a height of −23 meV per atom above the lowest mixture.", "In PET-OMATPES, the lowest mixture is 53% V₃O₅ (space group P2_1/c) and 47% V₃O₄ (structure by analogy, space group Fd-3m), by atoms. In PET-OMat and MACE-MPA-0, it is 96% V₃O₅ (from the Materials Project, space group P2/c, relaxed from C2/c) and 4% elemental V (space group Im-3m), by atoms. In PET-MAD, it is 69% V₃O₅ (space group P2_1/c) and 31% V₅O₆ (from our own calculations, space group P-1), by atoms. In each potential, the formula's lowest other listed structure is V₂O₃ (from the Materials Project, space group Ia-3).", "Relaxing the crystal took 24 steps in PET-OMATPES (from PET-OMat's result), 19 steps in PET-OMat and 22 steps in MACE-MPA-0."]}, "run_times": {"this_calculation": ["The learned potentials MACE-MPA-0, PET-MAD, PET-OMat and PET-OMATPES, relaxation in each, 15 runs: from 19 s (1 atom) to 75 s (32 atoms) on 4 vCPUs, summing to 11 min."]}}